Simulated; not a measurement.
{"formula": "CuFe2Se4", "space_group": "Fd-3m", "property": "plasma frequency and Fermi velocity", "method": {"name": "r²SCAN", "program": "The DFT code and BoltzTraP2 26.3.1", "known_error": "In our tests on 28 metals, its plasma frequencies missed the measured ones by 13% in the median and were mostly too high, most of all in the magnets Fe and FeSn, at 1.7 and 2.6 times the measured."}, "notes": ["BoltzTraP2 interpolated the bands from 2197 irreducible k-points. The sums over the Fermi surface are at 300 K, without spin–orbit coupling, averaged over magnetic domains. The plasma frequency is Drude's, unscreened. All electrons are taken to have one mean free path λ, which isn't calculated. Correlations that make electrons heavier are left out.", "These are the figures of the magnetic order that is given, and can change much with that order.", "The remaining notes are on the crystal's structure and ground state.", "Without a U, r²SCAN can turn an insulating sulfide or selenide with moments into a metal, as r²SCAN did GaV₄S₈ in our tests, though most such metals had no gap in HSE06 either.", "r²SCAN can give a metal moments that are too large, or that the real one lacks, and can choose the wrong order."], "caution": "The crystal's structure or ground state is in some doubt; see the notes after the results.", "structure": {"origin_choice": 2, "cell": {"a": 10.311}, "sites": [["Cu", "8a", 0.125, 0.125, 0.125], ["Fe", "16d", 0.5, 0.5, 0.5], ["Se", "32e", 0.2574, 0.2574, 0.2574]], "relaxed_in": "r²SCAN", "starting_structure": "a calculated one from the Alexandria database"}, "values": {"plasma_frequency_eV": 2.47, "rms_fermi_velocity_1e5_m_per_s": 2.59, "resistivity_times_mean_free_path_1e-16_ohm_m2": 22.5}, "ground_state": {"method": "r²SCAN", "program": "dft", "energy_above_hull_meV_per_atom": 70, "magnetic_order": "antiferromagnetic", "kind_of_order_is_decided_in_this_method": false}, "notes_on_the_results": {"notes": ["On their own k-mesh, these sums have 0.68 states per eV and atom at the Fermi level.", "The remaining notes are on the crystal's structure and ground state.", "The magnetic order is undecided, since the lowest states are too close to rank with confidence.", "In its magnetic order, a distortion strains the crystal by up to 0.2%, which is averaged out in the structure that is given."]}, "run_times": {"this_property": ["r²SCAN single point with band energies, 14 runs (14 atoms, 7×7×7 k-mesh, spin-polarised): from 36 s (bands at 433 k-points) to 2.1 min (bands at 439 k-points) on 16 vCPUs, summing to 15 min.", "BoltzTraP2, band interpolation and Boltzmann transport, 5 runs (14 atoms, 16 bands): from 5 s (64 irreducible k-points) to 29 s (2,197 irreducible k-points) on 4 vCPUs (Intel Xeon), summing to 55 s.", "Together these used 4.1 vCPU-hours."]}}